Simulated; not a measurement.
{"formula": "NiRuAs4", "space_group": "P2/m", "property": "electric field gradients and quadrupole couplings", "method": {"name": "r²SCAN", "program": "our DFT code", "known_error": "In our tests on 74 crystals, none a known magnet or with a U, 83 quadrupole couplings lay typically 10% from the measured ones, but small ones can be far off, and in four salts with nearly degenerate d orbitals Fe's Mössbauer splittings were mostly 1.6 to 3 times too large."}, "notes": ["The gradients are for atoms at rest. Vzz is the tensor's principal value of largest size. A coupling is the size of eQVzz/h, for the isotope's tabulated quadrupole moment Q (Stone, IAEA, INDC(NDS)-0833, 2021). A site's number counts its element's sites in the structure's order.", "The gradient at Ni is less sure than the known error says. In our repeats of gradients over 0.3 × 10²¹ V/m² that passed our other checks, our DFT code's and VASP's sizes differed by over a quarter at 17 of 48 sites of Ni and 12 of 44 of Ir, against 4% of all others.", "The gradients are those of the magnetic state, whose order, uneven filling of the orbitals or slight distortion can give a site a gradient or an asymmetry that the structure's symmetry forbids. Where it makes a site's atoms differ, the largest is given. An NQR line leaves out the hyperfine field of that order, which would split it."], "caution": "Some of these results are doubtful; see the notes after them.", "structure": {"cell": {"a": 5.196, "b": 3.189, "c": 6.025, "beta": 90.07}, "sites": [["Ni", "1a", 0, 0, 0], ["Ru", "1h", 0.5, 0.5, 0.5], ["As", "2m", 0.1751, 0, 0.6364], ["As", "2n", 0.3117, 0.5, 0.1277]], "relaxed_in": "r²SCAN", "starting_structure": "a calculated one, made by putting other elements into a structure from the Materials Project or the Crystallography Open Database and relaxing it with the learned potential PET-OMat"}, "values": {"sites": {"Ni": {"Vzz_1e21_V_per_m2": 2.04, "asymmetry": 0.03, "isotope": "61Ni", "quadrupole_coupling_size_MHz": 8.01, "highest_NQR_line_MHz": 4.0}, "Ru": {"Vzz_1e21_V_per_m2": 13.4, "asymmetry": 0.67, "isotope": "101Ru", "quadrupole_coupling_size_MHz": 149, "highest_NQR_line_MHz": 41.6}, "As1": {"Vzz_1e21_V_per_m2": -12.4, "asymmetry": 0.04, "Vzz_axis": "at 28° to its shortest bond (to Ni)", "isotope": "75As", "quadrupole_coupling_size_MHz": 93.5, "highest_NQR_line_MHz": 46.8}, "As2": {"Vzz_1e21_V_per_m2": -16.1, "asymmetry": 0.16, "Vzz_axis": "towards a neighbouring Ru", "isotope": "75As", "quadrupole_coupling_size_MHz": 121, "highest_NQR_line_MHz": 60.8}}}, "ground_state": {"method": "r²SCAN", "program": "our DFT code", "energy_above_hull_meV_per_atom": 42, "magnetic_order": "ferromagnetic", "kind_of_order_is_decided_in_this_method": false}, "notes_on_the_results": {"notes": ["By Löwdin's projections, As1's p orbital along the axis of Vzz holds 1.24 electrons, and the two across it 1.06 each on average; As2's p orbital along the axis of Vzz holds 1.27 electrons, and the two across it 1.07 each on average. These counts move charge from anions to cations, so they compare only between sites with like neighbours, and to about 0.03 electron. In our tests such counts followed large changes of a gradient, but not always those of about 10%.", "At Ni and Ru, a coarser mesh of k-points may change the gradient by up to a quarter, or by 0.04 × 10²¹ V/m² where it is small.", "The remaining notes are on the crystal's structure and ground state.", "The magnetic order is undecided, since the lowest states are too close to rank with confidence. DFT often gives a metal weak moments that the real one lacks, so this one's may not be real.", "The ground state leaves out spin–orbit coupling, which is strong on Ru, and can change or remove the moments, and with them the order and any gap."]}, "run_times": {"this_property": ["Our DFT code, r²SCAN single point with electric field gradients, 2 runs (6 atoms, spin-polarised): 1.7 min (1,836 k-points) and 2.7 min (3,808 k-points) on 16 vCPUs (AMD EPYC).", "Our DFT code, r²SCAN single point (6 atoms, 864 k-points, spin-polarised): 45 s on 16 vCPUs (AMD EPYC).", "Together these used 83 vCPU-minutes."]}}